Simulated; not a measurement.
{"formula": "Ti10Sn6Si", "space_group": "P-31m", "property": "magnetic moments under pressure", "method": {"name": "r²SCAN, from cells of slightly less and more volume with the shape and atoms relaxed, at 0 K", "program": "dft", "known_error": "In our tests of r²SCAN on three strongly magnetic metals, the net moment's fall with pressure was within 12% of the measured one in two of them, but three times too small in YFe₂, and in 29 crystals whose d ln m/d ln V was 1 or more, another meta-GGA found no magnetic order in half, and typically differed by a factor of two in the rest."}, "notes": ["The values leave out spin–orbit coupling."], "caution": "The crystal's structure or ground state is in some doubt; see the notes after the results.", "values": {"log_moment_slope_with_log_volume": 6.52, "hydrostatic_bulk_modulus_GPa": 117}, "structure": {"cell": {"a": 8.108, "c": 5.52}, "sites": [["Ti", "2c", "1/3", "2/3", 0], ["Ti", "2d", "1/3", "2/3", 0.5], ["Ti", "6k", 0.2542, 0, 0.2577], ["Sn", "6k", 0.391, 0, 0.7518], ["Si", "1a", 0, 0, 0]], "relaxed_in": "r²SCAN", "starting_structure": "a guess, made by putting other elements into another crystal's structure, and relaxing or resizing it with learned potentials"}, "ground_state": {"method": "r²SCAN", "program": "dft", "energy_above_hull_meV_per_atom": 0, "magnetic_order": "antiferromagnetic"}, "notes_on_the_results": {"notes": ["With 2% less and more volume (steps of 0.02 in ln V), and the shape and atoms relaxed, in the same magnetic order, the pressure changes by +2.44 and −2.23 GPa, which is a bulk modulus of 117 GPa. Each 1% of volume changes a by 0.31% and c by 0.38%.", "The integral of the spin density's size, which is 0.10 μB per atom, changes by −13.33% when squeezed and by +12.76% when stretched, so d ln m/d ln V is 6.52.", "The remaining notes are on the crystal's structure and ground state.", "Only some starts reach its moments, and DFT often gives such a metal moments that the real one lacks, so this one's may not be real."]}, "run_times": {"this_property": ["r²SCAN relaxation in a fixed cell, 5 runs (34 atoms, 180 k-points, spin-polarised): from 53 s (1 step) to 5.4 min (4 steps) on 16 vCPUs, summing to 16 min."]}}